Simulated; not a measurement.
{"formula": "MgNi9Sb2", "space_group": "P4/mmm", "property": "plasma frequency and Fermi velocity", "method": {"name": "r²SCAN", "program": "The DFT code and BoltzTraP2 26.3.1", "known_error": "In our tests on 28 metals, its plasma frequencies missed the measured ones by 13% in the median and were mostly too high, most of all in the magnets Fe and FeSn, at 1.7 and 2.6 times the measured."}, "notes": ["BoltzTraP2 interpolated the bands from 355 irreducible k-points. The sums over the Fermi surface are at 300 K, without spin–orbit coupling. The plasma frequency is Drude's, unscreened. All electrons are taken to have one mean free path λ, which isn't calculated. Correlations that make electrons heavier are left out.", "These are the figures of the magnetic order that is given, and can change much with that order.", "The remaining notes are on the crystal's structure and ground state.", "r²SCAN can give a metal moments that are too large, or that the real one lacks, and can choose the wrong order."], "structure": {"cell": {"a": 3.673, "c": 10.923}, "sites": [["Mg", "1a", 0, 0, 0], ["Ni", "1c", 0.5, 0.5, 0], ["Ni", "2e", 0, 0.5, 0.5], ["Ni", "2h", 0.5, 0.5, 0.3355], ["Ni", "4i", 0, 0.5, 0.1629], ["Sb", "2g", 0, 0, 0.3272]], "relaxed_in": "r²SCAN", "starting_structure": "a calculated one from the Alexandria database"}, "values": {"plasma_frequency_eV": 2.02, "rms_fermi_velocity_1e5_m_per_s": 2.04, "resistivity_times_mean_free_path_1e-16_ohm_m2": 30.4, "lowest_plasma_frequency_eV": 1.21, "highest_plasma_frequency_eV": 2.32, "resistivity_times_mean_free_path_along_best_axis_1e-16_ohm_m2": 22.9, "resistivity_times_mean_free_path_along_worst_axis_1e-16_ohm_m2": 88.1, "spin_polarisation_of_current_percent": 32}, "ground_state": {"method": "r²SCAN", "program": "dft", "energy_above_hull_meV_per_atom": 59, "magnetic_order": "ferromagnetic"}, "notes_on_the_results": {"notes": ["The plasma frequency is 2.32 eV in the ab plane and 1.21 along c, with a root mean square of 2.02.", "The resistivity times λ is 22.9 × 10⁻¹⁶ Ω m² in the ab plane and 88.1 along c, with a harmonic mean of 30.4.", "The mean plasma frequency is 1.64 eV for the majority spin and 1.18 eV for the minority spin, which add in squares. In these sums the two spins have 0.14 and 0.32 states per eV and atom, with root-mean-square velocities of 2.98 and 1.43 × 10⁵ m/s. With one relaxation time, the current's spin polarisation is 32%, in favour of the majority spin."]}, "run_times": {"this_property": ["r²SCAN single point with band energies, 5 runs (12 atoms, 588 k-points, spin-polarised): from 20 s (bands at 60 k-points) to 48 s (bands at 320 k-points) on 16 vCPUs (AMD EPYC), summing to 2.9 min.", "BoltzTraP2, band interpolation and Boltzmann transport, 3 runs (12 atoms, 17 bands): from 5 s (60 irreducible k-points) to 8 s (355 irreducible k-points) on 4 vCPUs (AMD EPYC), summing to 18 s.", "Together these used 47 vCPU-minutes."]}}